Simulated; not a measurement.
{"formula": "CdS", "space_group": "Fm-3m", "property": "spin–orbit splittings at the band edges", "method": {"name": "r²SCAN with spin–orbit coupling", "program": "dft", "known_error": "In our tests on 11 semiconductors with no atom heavier than tellurium, r²SCAN's split-off energies were typically 5% under the measured ones (in Carrier and Wei, arXiv:cond-mat/0403409), while its gaps are usually too narrow, and its spin splittings have had only one test against measurement (Sakano et al., arXiv:1205.3005)."}, "notes": ["The bands, and so the gap, were made self-consistent with spin–orbit coupling, with no atom moved.", "The crystal has an inversion, which with time reversal keeps every level twofold, so no band's spins are split.", "The remaining notes are on the crystal's structure and ground state.", "A real form can lie above another if it is made at high pressure or temperature. DFT can also misrank two forms, as r²SCAN puts rutile above anatase, and hcp Co above bcc."], "caution": "The crystal's structure or ground state is in some doubt; see the notes after the results.", "structure": {"cell": {"a": 5.453}, "sites": [["Cd", "4a", 0, 0, 0], ["S", "4b", 0.5, 0.5, 0.5]], "relaxed_in": "r²SCAN", "starting_structure": "a calculated one from the Materials Project"}, "values": {"r²SCAN_gap_without_the_coupling_eV": 0.75, "r²SCAN_gap_with_the_coupling_eV": 0.74, "valence_top_at": "L", "conduction_bottom_at": "X", "valence_spin_splitting_meV": 0, "valence_spin_splitting_coefficient_α_eV_Å": 0, "conduction_spin_splitting_meV": 0, "conduction_spin_splitting_coefficient_α_eV_Å": 0}, "measured": ["Measured on CdS (hexagonal (greenockite)): band gap 2.42 eV (direct).", "Measured on CdS (P63mc): band gap 2.42 eV (bulk).", "Measured on CdS (phase not stated): band gap 2.4 eV (direct, bulk)."], "ground_state": {"method": "r²SCAN", "program": "dft", "energy_above_hull_meV_per_atom": 80, "magnetic_order": "none"}, "notes_on_the_results": {"notes": ["Without the coupling, neither edge is a threefold level that lies clear of the other bands, so no split-off energy is given.", "The remaining notes are on the crystal's structure and ground state.", "The crystal lies 80 meV per atom above another structure of this formula, a measured one (COD 1011054) in space group P6_3mc.", "At its size, the gap in r²SCAN is typically 20 to 40% too narrow, by our tests, and can be under half the real one."]}, "run_times": {"this_property": ["r²SCAN+SOC single point with band energies (2 atoms, 7×7×7 k-mesh, with a search for the band edges): 10 s on 4 vCPUs (AMD EPYC)."]}}